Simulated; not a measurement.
{"formula": "Nb2GeSiSb2", "space_group": "P-4m2", "property": "surface energy and work function", "of": {"face": "(1 0 0)", "terminations": ["NbGeSb, with NbSiSb at 1.85 Å beneath it as cut", "NbSiSb, with NbGeSb at 1.85 Å beneath it as cut"]}, "method": {"name": "r²SCAN on a slab", "program": "dft", "known_error": "In our r²SCAN tests, work functions were 0.2 eV too low on average and up to 0.7 (37 faces of 16 crystals), and five elements' mean surface energies within 21% of measurement; compounds' are untested."}, "notes": ["The surface stress is rough: in our test on one face of a metal, it went from 0.8 to 1.9 N/m with the mesh and the thickness.", "The slab's two sides differ, so its energy and stress are their means, and any pair of numbers is in the order of the terminations.", "The slab is bare and stoichiometric. A learned potential (PET-OMat) chose its cut and starting positions, from which r²SCAN relaxed it, with its middle held. A reconstruction may have been missed, and no other thickness was tried.", "The values leave out spin–orbit coupling."], "structure": {"cell": {"a": 3.692, "c": 8.228}, "sites": [["Nb", "2g", 0, 0.5, 0.2422], ["Ge", "1a", 0, 0, 0], ["Si", "1b", 0.5, 0.5, 0], ["Sb", "2g", 0, 0.5, 0.6149]], "relaxed_in": "r²SCAN", "starting_structure": "a calculated one from the Open Quantum Materials Database", "slab": {"atoms": 24, "thickness_A": 14.8, "surface_cell": {"a": 3.69, "b": 8.23, "gamma": 90.0}}}, "values": {"mean_surface_energy_J_per_m2": 1.6, "work_function_eV": [4.34, 4.36], "mean_tensile_surface_stress_averaged_over_directions_N_per_m": 1.0, "outer_atoms_move_out_from_slab_middle_A": [{"Nb": -0.2, "Ge": -0.07, "Sb": 0.03}, {"Nb": -0.15, "Si": -0.11, "Sb": 0.04}]}, "ground_state": {"method": "r²SCAN", "program": "dft", "energy_above_hull_meV_per_atom": 6, "magnetic_order": "none"}, "notes_on_the_results": {"notes": ["The cut breaks 13.2 Nb–Sb (2.86 Å), 6.6 Ge–Si (2.61 Å), 6.6 Sb–Sb (3.22 Å), 3.3 Nb–Ge (2.72 Å) and 3.3 Nb–Si (2.72 Å) bonds per nm², for the two new faces together.", "Another cut of this face gives 1.66 J/m²."]}, "run_times": {"this_property": ["The learned potential PET-OMat, first guess at the structure, which DFT may not use (6 atoms): 9 s on 4 vCPUs (Intel Xeon).", "The learned potential PET-OMat, screening and relaxations of candidate slabs, 3 runs (at most 112 atoms): from 32 s (1 face) to 69 s (12 faces) on 16 vCPUs, summing to 2.6 min.", "r²SCAN relaxation in a fixed cell, 5 runs (cell with vacuum): from 16 s (12 atoms, 100 k-points, 4 steps) to 1.8 min (60 atoms, 20 k-points, 8 steps) on 16 vCPUs, summing to 3.9 min.", "r²SCAN single point, 4 runs: from 16 s to 40 s (both of those: 6 atoms, 1,800 k-points) on 4 vCPUs (AMD EPYC), summing to 1.8 min.", "r²SCAN single point, 6 runs: from 22 s (12 atoms, 960 k-points) to 3.3 min (60 atoms, 48 k-points, cell with vacuum) on 16 vCPUs, summing to 6.1 min.", "Together these used 3.5 vCPU-hours.", "These runs were for 5 cuts of its faces together."]}}